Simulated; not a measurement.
{"formula": "SrTiO3", "space_group": "P4mm", "property": "surface energy and band edges", "of": {"face": "(1 0 0)", "termination": "half a plane of TiO2, with SrO at 1.95 Å beneath it as cut"}, "method": {"name": "r²SCAN on a slab, with HSE06 for the band edges that are marked so", "program": "dft", "known_error": "In our tests on ten faces, ionisation energies were on average 0.4 eV off in HSE06 and 0.8 in r²SCAN, and up to 1.1 and 1.7 too low (MgO), and seven faces' affinities 0.3 and 0.4 eV off on average, and up to 0.9 and 1.2; the surface energy is untested."}, "notes": ["Those differ slightly, which adds to the error of any difference between the runs, and can by itself fail a check.", "The cut leaves half of one plane on each side, and a face that ends in a whole plane can have very different values.", "The cut breaks 26.1 Sr–O (2.72 to 2.81 Å) and 13.1 Ti–O (1.95 to 2.04 Å) bonds per nm², for the two new faces together.", "The slab is bare and stoichiometric. A learned potential (PET-OMat) chose its cut and starting positions, from which r²SCAN relaxed it, with its middle held. A reconstruction may have been missed.", "The remaining notes are on the crystal's structure and ground state.", "The gap in r²SCAN is typically 20 to 30% too narrow, by our tests."], "structure": {"cell": {"a": 3.904, "c": 3.922}, "sites": [["Sr", "1a", 0, 0, 0], ["Ti", "1b", 0.5, 0.5, 0.4965], ["O", "1b", 0.5, 0.5, 0.0161], ["O", "2c", 0.5, 0, 0.516]], "relaxed_in": "r²SCAN", "starting_structure": "a calculated one from the Open Quantum Materials Database", "slab": {"atoms": 60, "thickness_A": 23.4, "surface_cell": {"a": 3.9, "b": 7.84, "gamma": 90.0}}}, "values": {"surface_energy_J_per_m2": 1.37, "ionisation_energy_eV": 5.79, "electron_affinity_eV": 3.51, "ionisation_energy_hse06_eV": 6.42, "electron_affinity_hse06_eV": 3.07, "gap_at_face_eV": 2.28, "tensile_surface_stress_averaged_over_directions_N_per_m": 2.0, "outer_atoms_move_out_from_slab_middle_A": {"Ti": -0.11, "O": {"least": -0.21, "greatest": 0.12}}}, "measured": ["Measured on SrTiO3 (perovskite, Pm-3m): electron affinity 4.1 eV (single crystal).", "Measured on SrTiO3 (Pm-3m): electron affinity 3.9 eV.", "Measured on SrTiO3 (cubic perovskite, Pm-3m): ionisation energy 7.5 eV ((001) face, photoelectron spectroscopy)."], "ground_state": {"method": "r²SCAN", "program": "dft", "energy_above_hull_meV_per_atom": 0, "magnetic_order": "none"}, "notes_on_the_results": {"notes": ["Another cut of this face gives 1.24 J/m², as the mean of its two sides."]}, "run_times": {"this_property": ["The learned potential PET-OMat, first guess at the structure, which DFT may not use (5 atoms): 7 s on 4 vCPUs (Intel Xeon).", "The learned potential PET-OMat, screening and relaxations of candidate slabs, 4 runs (at most 128 atoms): from 37 s (1 face) to 5.3 min (12 faces) on 16 vCPUs, summing to 7.5 min.", "r²SCAN relaxation in a fixed cell, 6 runs (cell with vacuum): from 15 s (20 atoms, 25 k-points, 6 steps) to 59 s (60 atoms, 15 k-points, 9 steps) on 16 vCPUs (AMD EPYC), summing to 3.9 min.", "r²SCAN single point, 7 runs (cell with vacuum): from 17 s (30 atoms, 36 k-points) to 94 s (40 atoms, 140 k-points) on 16 vCPUs, summing to 4.7 min.", "r²SCAN single point, 12 runs: from 5 s (5 atoms, 252 k-points) to 78 s (40 atoms, 18 k-points, cell with vacuum) on 4 vCPUs (AMD EPYC), summing to 5.5 min.", "r²SCAN single point with band energies, 3 runs (cell with vacuum): from 37 s (30 atoms, 36 k-points, bands at 39 k-points) to 83 s (80 atoms, 12 k-points, bands at 22 k-points) on 16 vCPUs (AMD EPYC), summing to 3.2 min.", "r²SCAN single point with band energies, 2 runs (5 atoms, bands at 1 k-point): 4 s (128 k-points) and 4 s (108 k-points) on 4 vCPUs (AMD EPYC).", "HSE06 single point with band energies (5 atoms, 128 k-points, bands at 2 k-points): 9 s on 16 vCPUs (AMD EPYC).", "HSE06 single point, 3 runs (cell with vacuum): from 92 s (20 atoms, 16 k-points) to 12 min (60 atoms, 6 k-points) on 16 vCPUs (AMD EPYC), summing to 20 min.", "r²SCAN single point (30 atoms, 36 k-points, cell with vacuum): 64 s on 4 vCPUs (AMD EPYC).", "r²SCAN single point (30 atoms, 196 k-points, cell with vacuum): 46 s on 16 vCPUs (AMD EPYC).", "Together these used 11 vCPU-hours.", "These runs were for 5 cuts of its faces together."]}}